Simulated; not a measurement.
{"formula": "ScCo2Sn2", "space_group": "Pmmn", "property": "Mössbauer parameters", "of": {"nucleus": "119Sn"}, "method": {"name": "r²SCAN", "program": "dft", "known_error": "In our tests its isomer shifts missed 27 measured ones by 0.12 mm/s on average, and its splittings were typically a quarter off, and too large for tin(II)."}, "notes": ["The parameters are for atoms at rest. Velocities are for the γ ray of 23.87 keV. The splitting has the sign of eQVzz, for the excited level's tabulated quadrupole moment Q of −132 mb (Stone, IAEA, INDC(NDS)-0833, 2021). A site's number counts its element's sites in the structure's order.", "The hyperfine field rests on the calculated magnetic order, leaves out its orbital and dipolar parts, and isn't given as a value. At Sb in Pd₂MnSb it was 15% too large (Phys. Rev. C 13, OSTI 7362589).", "The isomer shift is against CaSnO₃ or SnO₂, from the density at the nucleus by a straight line that is fitted to the measured shifts of 27 sites. How well it ranks similar crystals hasn't been tested.", "Spin–orbit coupling is left out, which can move the gradients at and beside Sn. In our tests it moved some heavy elements' by next to nothing, and Bi's in Bi₂Se₃ by over half.", "The gradients are those of the magnetic state, whose order, uneven filling of the orbitals or slight distortion can give a site a gradient or an asymmetry that the structure's symmetry forbids.", "The remaining notes are on the crystal's structure and ground state.", "r²SCAN puts the magnetic metals Cr, Fe and Co too low in energy beside many of their compounds, so one that has been made can seem unstable, most of all where that element is among its competing phases. r²SCAN puts grey tin, the reference for Sn, about 0.1 eV per atom too far below white tin, the metal (against the real difference in Mehl et al., arXiv:2010.07168). So a metal's formation energy can be about 0.1 eV too high for each Sn atom, as our fit to measured intermetallics also finds, with a wide scatter. That changes its energy above the hull only where elemental Sn is a competing phase.", "r²SCAN can give a metal moments that are too large, or that the real one lacks, and can choose the wrong order."], "caution": "The crystal's structure or ground state is in some doubt; see the notes after the results.", "values": {"sites": {"Sn1": {"isomer_shift_mm_per_s": 1.76, "quadrupole_splitting_mm_per_s": 0.72, "Vzz_1e21_V_per_m2": -8.6, "asymmetry": 0.26, "Vzz_axis": "along c", "contact_hyperfine_field_T": null}, "Sn2": {"isomer_shift_mm_per_s": 1.49, "quadrupole_splitting_mm_per_s": 0.98, "Vzz_1e21_V_per_m2": -11.6, "asymmetry": 0.39, "Vzz_axis": "along a", "contact_hyperfine_field_T": null}}, "mean_isomer_shift_mm_per_s": 1.63}, "structure": {"origin_choice": 2, "cell": {"a": 4.28, "b": 4.398, "c": 9.355}, "sites": [["Sc", "2a", 0.25, 0.25, 0.1724], ["Co", "2b", 0.25, 0.75, 0.0039], ["Co", "2b", 0.25, 0.75, 0.3359], ["Sn", "2a", 0.25, 0.25, 0.4941], ["Sn", "2a", 0.25, 0.25, 0.8333]], "relaxed_in": "r²SCAN", "starting_structure": "a calculated one from the Alexandria database"}, "ground_state": {"method": "r²SCAN", "program": "dft", "energy_above_hull_meV_per_atom": 65, "magnetic_order": "antiferromagnetic"}, "notes_on_the_results": {"notes": ["At Sn1 the calculation gives a contact hyperfine field of zero.", "At Sn2 the calculation gives a contact hyperfine field of zero.", "By Löwdin's projections, Sn1's valence shell holds 1.41 s and 2.77 p electrons, of which the p orbital along the axis of Vzz holds 1.02 electrons, and the two across it 0.87 each on average; Sn2's valence shell holds 1.40 s and 3.22 p electrons, of which the p orbital along the axis of Vzz holds 1.15 electrons, and the two across it 1.04 each on average. These counts move charge from anions to cations, so they compare only between sites with like neighbours, and to about 0.03 electron. In our tests an imbalance of under 0.2 electron followed the gradient poorly. In a few test crystals an s electron was worth about +3.6 mm/s of shift, and a p electron −0.4.", "The remaining notes are on the crystal's structure and ground state.", "In its magnetic order, a distortion strains the crystal by up to 0.4%, which is averaged out in the structure that is given."]}, "run_times": {"this_property": ["r²SCAN single point with electric field gradients, 2 runs (20 atoms, spin-polarised): 3.3 min (256 k-points) and 7.9 min (576 k-points) on 16 vCPUs (AMD EPYC).", "r²SCAN single point (20 atoms, 256 k-points, spin-polarised): 4.6 min on 16 vCPUs (AMD EPYC).", "Together these used 4.2 vCPU-hours."]}}